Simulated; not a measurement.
{"formula": "BaCu4S3", "space_group": "Pnma", "property": "spin–orbit splittings at the band edges", "method": {"name": "r²SCAN with spin–orbit coupling", "program": "dft", "known_error": "In our tests on 11 semiconductors with no atom heavier than tellurium, r²SCAN's split-off energies were typically 5% under the measured ones (in Carrier and Wei, arXiv:cond-mat/0403409), while its gaps are usually too narrow, and its spin splittings have had only one test against measurement (Sakano et al., arXiv:1205.3005)."}, "notes": ["The bands, and so the gap, were made self-consistent with spin–orbit coupling, with no atom moved.", "The crystal has an inversion, which with time reversal keeps every level twofold, so no band's spins are split.", "The remaining notes are on the crystal's structure and ground state.", "r²SCAN puts Cu's and Ag's filled d levels too high, so such a compound's gap is typically 0.6 to 1.1 eV too narrow, and can close."], "caution": "The crystal's structure or ground state is in some doubt; see the notes after the results.", "values": {"r²SCAN_gap_without_the_coupling_eV": 0.94, "r²SCAN_gap_with_the_coupling_eV": 0.93, "valence_top_at": "Γ", "conduction_bottom_at": "Γ", "valence_spin_splitting_meV": 0, "valence_spin_splitting_coefficient_α_eV_Å": 0, "conduction_spin_splitting_meV": 0, "conduction_spin_splitting_coefficient_α_eV_Å": 0}, "structure": {"cell": {"a": 10.302, "b": 4.007, "c": 14.156}, "sites": [["Ba", "4c", 0.2446, 0.25, 0.0004], ["Cu", "4c", 0.0344, 0.25, 0.3587], ["Cu", "4c", 0.185, 0.25, 0.748], ["Cu", "4c", 0.4355, 0.25, 0.7528], ["Cu", "4c", 0.4684, 0.25, 0.3496], ["S", "4c", 0.0599, 0.25, 0.6105], ["S", "4c", 0.248, 0.25, 0.3144], ["S", "4c", 0.4492, 0.25, 0.5983]], "relaxed_in": "r²SCAN", "starting_structure": "a measured one from the Crystallography Open Database"}, "ground_state": {"method": "r²SCAN", "program": "dft", "energy_above_hull_meV_per_atom": 10, "magnetic_order": "none"}, "notes_on_the_results": {"notes": ["Without the coupling, neither edge is a threefold level that lies clear of the other bands, so no split-off energy is given.", "The remaining notes are on the crystal's structure and ground state.", "The crystal's relaxation moved far from the starting structure.", "Its cell's c ends 7% longer than in the measured structure from which it began, which is beyond the usual error."]}, "run_times": {"this_property": ["r²SCAN+SOC single point with band energies (32 atoms, 32 k-points, with a search for the band edges over many further k-points): 60 s on 16 vCPUs (AMD EPYC)."]}}